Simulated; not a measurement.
{"formula": "Mg2CdS3", "space_group": "Fdd2", "property": "a calculation that gave no result", "of": {"calculation": "a search for hops corrected by DFT", "settings": {"ion": "S", "by": "vacancy", "directions": 1}}, "method": {"name": "a search for hops corrected by DFT, for the crystal as relaxed in r²SCAN", "program": "UPET 0.3.1, and the DFT code"}, "notes": ["The remaining notes are on the crystal's structure and ground state.", "The gap in r²SCAN is typically 20 to 30% too narrow, by our tests."], "structure": {"cell": {"a": 8.102, "b": 24.308, "c": 11.464}, "sites": [["Mg", "8a", 0, 0, 0], ["Mg", "8a", 0, 0, 0.4994], ["Mg", "16b", 0.0008, 0.166, 0.4989], ["Cd", "16b", 0.0007, 0.3319, 0.4992], ["S", "16b", 0.0003, 0.2464, 0.3703], ["S", "16b", 0.0077, 0.0814, 0.8751], ["S", "16b", 0.0073, 0.4171, 0.8775]], "relaxed_in": "r²SCAN", "starting_structure": "a calculated one from the Alexandria database"}, "ground_state": {"method": "r²SCAN", "program": "dft", "energy_above_hull_meV_per_atom": 21, "magnetic_order": "none"}, "notes_on_the_results": {"notes": ["No barrier is given for S by vacancies, since DFT moves the vacancy's atoms so far from the learned potential's places that it may be another one. The search ran in the learned potential PET-MAD, in a supercell of 72 atoms that repeats every 11.5 Å, with the crystal's lattice held. The vacancy is made by removing S²⁻, against a uniform background charge. As the potential relaxes it in this supercell, without DFT, the vacancy is lowest at S2. It is 0.57 eV higher at S1 and 0.58 eV higher at S3. In r²SCAN, S2 is the lowest, and S1 is 0.26 eV higher and S3 is 0.27 eV higher. As DFT relaxed S2, an atom moved 1.3 Å, so its energy may be another form's. As DFT relaxed S1, an atom moved 1.5 Å, so its energy may be another form's. As DFT relaxed S3, an atom moved 1.5 Å, so its energy may be another form's. Energies are counted from the vacancy's lowest form, and the potential's values, in the same supercell, are in brackets. Those values and all of the potential's other figures below come from structures that the potential relaxed and DFT didn't. The vacancy's hop calculated in r²SCAN is one from S2 to S2, of 4.10 Å, with its saddle at 1.18 eV (2.10). The potential's own energies, on structures that it relaxed and DFT didn't, give 2.10 eV in this supercell. Taken as they stand, DFT's give a path along ⟨101⟩ at 1.18 eV. That figure fails a check, so it may be far off, and doesn't count as a value. The potential's own figures are also in doubt, since the top of a hop that may decide the barrier changes from 2.10 to 1.35 eV between supercells of 72 and 288 atoms. Within one search, any second potential only recalculates the energies, with no atom moved, and its figures aren't given here."]}, "run_times": {"this_calculation": ["The learned potential PET-MAD, relaxations and nudged elastic bands for a vacancy's hops, then single points of the smaller cell in PET-OMat (71 atoms, at least 17 paths, minima and saddles relaxed again with 287 atoms): 29 min on 16 vCPUs (AMD EPYC).", "The learned potential PET-MAD, finite-difference Hessian to precondition DFT's steps, 4 runs (71 atoms): 42 to 45 s each on 4 vCPUs (Intel Xeon), summing to 2.9 min.", "r²SCAN single point, 29 runs (71 atoms, 1 k-point, charged cell): 25 to 36 s each on 4 vCPUs (AMD EPYC), summing to 14 min.", "Together these used 8.8 vCPU-hours."]}}